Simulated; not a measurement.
{"material": "amorphous Ta₆₄Ti₁₃Zr₁₂Si₁₁ oxide", "family": "amorphous high-κ oxides", "design": {"base": "Ta", "second": "Zr", "second_percent": 12, "third": "Ti", "third_percent": 13, "fourth": "Si", "fourth_percent": 11, "nitrogen": 0}, "nominal_atomic_percent": {"O": 69.88, "Si": 3.31, "Ta": 19.28, "Ti": 3.92, "Zr": 3.61}, "method": "One cell of this glass, which learned potentials quenched from the melt and DFT then relaxed. One cell's values scatter about the glass's. Springs kept the hot anions from pairing. So fast a quench leaves more disorder than a real glass has, and the composition may really crystallise or unmix. VASP then calculated the cells in r²SCAN+rVV10 at one k-point, without spin. A cell counts as relaxed if no force is over 0.15 eV/Å. A learned potential proposes how the ions follow a strain or a field, and directions in which it slides are pinned. That can leave one cell's modulus a fifth too high. The moduli are Voigt's averages, an upper bound. Neighbours are counted within 1.32 times the cation's usual distance to its three nearest anions, and their means are over the cations. The mean bond length averages each kind of bond's median. The formation energy is from the elements' crystals and molecules, whose runs had their own cutoff and k-meshes, with no correction. The electrons' responses are plain r²SCAN's. The spectrum is of independent electrons on a finer mesh, with the empty bands raised by HSE06's shift. Tauc's line is fitted where α is 30,000 to 200,000 per cm, and no gap is given where it ends well below the cells' lowest transitions. The index is at 633 nm, from ε∞ in a finite field, with that spectrum's dispersion.", "check_against_measurements": {"summary": "Against measurements on dense films and bulk glasses of oxides and oxynitrides, this method's mean error, and its root-mean-square error in a change, were: density 1% low and 5% (45 cases); Young's modulus 18% low and 21% (29 cases); index 1% high and 3% (34 cases); dielectric constant κ 3% low and 37% (76 cases); Tauc gap 13% low and 23% (31 cases, and 1 with no value). Over amorphous materials of all sorts, they were 1% high and 2% for 50 bond lengths, and 1% high and 13% for 53 coordination numbers. No formation energy or thermal conductivity was compared.", "properties": {"density": {"bar": "met", "least_change_taken_as_resolved": "12%"}, "Young's modulus": {"bar": "missed, with an error in a change of 21% (23% among films), against a bar of 11% and 64% for predicting no change", "least_change_taken_as_resolved": "26%"}, "refractive index": {"bar": "missed, with an error in a change of 4.1% among films, against a bar of 3.5% and 19% for predicting no change", "least_change_taken_as_resolved": "7%"}, "dielectric constant κ": {"bar": "missed, with an error in a change of 37% (45% among films), against a bar of 15% and 90% for predicting no change", "least_change_taken_as_resolved": "57%"}, "Tauc gap": {"bar": "missed, with an error in a change of 23%, against a bar of 9% and 39% for predicting no change", "least_change_taken_as_resolved": "26%"}, "mean bond length": {"bar": "missed, with an error in a change of 2.7% among films, against a bar of 2% and 22% for predicting no change", "least_change_taken_as_resolved": "4%"}, "mean coordination number": {"bar": "missed, with an error in a change of 13% (15% among films), against a bar of 10% and 69% for predicting no change", "least_change_taken_as_resolved": "17%"}}}, "atoms_in_the_cell": {"O": 72, "Si": 3, "Ta": 20, "Ti": 4, "Zr": 4}, "density_g_per_cm3": 6.734, "youngs_modulus_gpa": 110.495, "mean_coordination": 5.581, "mean_bond_length_angstrom": 1.958, "formation_energy_ev_per_atom": -3.125, "bulk_modulus_gpa": 72.188, "shear_modulus_gpa": 44.379, "failures": [], "structure_from_the_learned_potential": {"cubic_cell_side_angstrom": 11.081, "positions_angstrom": {"O": [[6.28, 3.987, 1.772], [3.288, 3.903, 3.885], [6.259, 0.162, 6.056], [1.938, 7.473, 6.334], [8.369, 9.844, 8.181], [1.328, 10.26, 5.85], [5.03, 10.728, 0.762], [10.654, 0.124, 0.799], [0.712, 8.427, 10.909], [5.725, 5.872, 4.105], [3.494, 8.756, 10.656], [5.075, 2.033, 7.802], [7.965, 10.546, 11.078], [8.098, 9.953, 2.723], [2.73, 5.068, 6.525], [2.685, 4.952, 10.458], [2.661, 1.042, 7.131], [1.504, 5.271, 1.829], [1.54, 2.073, 5.064], [5.566, 6.826, 10.402], [7.405, 6.908, 8.11], [9.209, 6.965, 3.308], [1.221, 5.756, 8.53], [1.506, 8.396, 8.655], [9.493, 1.841, 2.613], [0.84, 3.277, 0.256], [8.77, 4.481, 4.018], [2.881, 6.408, 3.943], [5.189, 8.545, 8.142], [3.609, 6.551, 1.445], [6.918, 8.168, 3.833], [3.403, 3.496, 1.24], [1.313, 7.855, 2.446], [2.23, 3.083, 8.372], [2.668, 0.697, 10.189], [10.735, 1.042, 6.733], [4.153, 1.461, 2.306], [7.677, 4.121, 9.731], [1.204, 2.048, 2.397], [9.586, 8.524, 1.182], [5.207, 10.979, 9.155], [7.934, 6.304, 0.915], [5.792, 10.684, 3.352], [9.617, 8.204, 9.255], [10.905, 10.246, 3.628], [5.334, 2.557, 10.336], [2.042, 10.303, 1.085], [4.968, 4.764, 8.539], [3.549, 6.784, 8.462], [9.964, 8.937, 6.128], [0.341, 3.972, 6.69], [4.11, 1.5, 5.035], [7.188, 3.048, 7.001], [6.459, 8.584, 1.18], [9.762, 1.95, 10.437], [9.249, 3.779, 1.134], [5.03, 3.905, 5.76], [10.424, 6.791, 7.523], [6.804, 1.546, 1.543], [7.629, 1.125, 8.889], [0.228, 10.674, 9.348], [2.666, 0.0, 3.677], [7.116, 8.795, 6.199], [5.069, 6.664, 6.352], [8.676, 11.006, 5.021], [3.906, 9.535, 6.041], [10.299, 5.796, 10.429], [10.865, 5.94, 4.976], [6.856, 2.276, 4.29], [2.978, 10.139, 8.427], [4.103, 8.811, 2.394], [8.351, 6.486, 5.714]], "Si": [[2.046, 4.228, 0.701], [2.278, 6.577, 2.446], [9.323, 5.89, 4.5]], "Ta": [[4.64, 7.896, 0.67], [3.139, 8.423, 7.485], [8.849, 8.053, 7.454], [2.702, 2.194, 3.488], [10.553, 10.552, 5.423], [8.126, 7.832, 2.019], [3.633, 10.555, 2.091], [6.824, 10.716, 1.443], [5.571, 6.64, 8.549], [2.982, 4.779, 8.621], [10.64, 2.036, 1.113], [0.835, 5.895, 6.543], [4.076, 5.343, 5.007], [6.718, 2.734, 8.774], [5.781, 2.2, 5.809], [5.173, 2.71, 1.091], [1.09, 2.255, 6.845], [1.826, 9.981, 10.027], [0.099, 7.208, 9.524], [7.121, 10.06, 4.539]], "Ti": [[3.758, 0.873, 8.76], [8.745, 4.975, 11.002], [6.582, 6.995, 5.242], [2.96, 11.0, 5.585]], "Zr": [[9.402, 0.138, 9.863], [7.967, 3.103, 2.828], [6.439, 10.27, 7.818], [0.208, 9.405, 1.83]]}}, "structure_relaxed_by_dft": {"cubic_cell_side_angstrom": 11.009, "positions_angstrom": {"O": [[6.164, 3.962, 1.828], [3.16, 3.912, 3.949], [6.186, 0.168, 6.026], [2.014, 7.389, 6.329], [8.382, 9.849, 8.042], [1.344, 10.165, 5.855], [4.938, 10.585, 0.706], [10.579, 0.104, 0.702], [0.711, 8.403, 10.864], [5.583, 6.079, 4.006], [3.46, 8.617, 10.585], [4.998, 2.118, 7.66], [7.868, 10.444, 10.873], [8.029, 10.023, 2.674], [2.764, 4.97, 6.521], [2.773, 4.814, 10.456], [2.645, 1.032, 7.071], [1.389, 5.235, 1.814], [1.479, 2.068, 5.009], [5.561, 6.696, 10.388], [7.414, 6.884, 8.076], [9.172, 6.83, 3.256], [1.264, 5.698, 8.53], [1.542, 8.341, 8.627], [9.368, 1.743, 2.553], [0.785, 3.256, 0.201], [8.695, 4.372, 4.046], [2.77, 6.376, 3.942], [5.201, 8.501, 8.165], [3.533, 6.429, 1.44], [6.997, 8.187, 3.815], [3.239, 3.378, 1.43], [1.265, 7.815, 2.434], [2.253, 3.009, 8.358], [2.647, 0.757, 10.169], [10.643, 1.022, 6.755], [4.151, 1.421, 2.303], [7.59, 4.143, 9.664], [1.102, 1.999, 2.365], [9.515, 8.508, 1.188], [5.189, 0.032, 9.091], [7.853, 6.238, 0.928], [5.638, 10.552, 3.278], [9.599, 8.22, 9.185], [10.856, 10.26, 3.606], [5.193, 2.611, 10.231], [2.086, 10.224, 1.104], [5.007, 4.693, 8.45], [3.579, 6.713, 8.463], [9.936, 8.83, 6.015], [0.331, 3.954, 6.736], [4.06, 1.546, 4.977], [7.163, 3.057, 6.911], [6.424, 8.515, 1.177], [9.666, 1.948, 10.3], [9.161, 3.734, 1.134], [5.193, 3.958, 5.437], [10.395, 6.742, 7.502], [6.7, 1.533, 1.423], [7.553, 1.157, 8.795], [0.282, 10.615, 9.226], [2.616, 0.022, 3.663], [7.071, 8.776, 6.152], [5.074, 6.613, 6.361], [8.633, 10.944, 5.035], [3.931, 9.483, 6.027], [10.231, 5.772, 10.387], [10.819, 5.852, 4.962], [6.853, 2.033, 4.21], [3.012, 10.107, 8.417], [4.069, 8.638, 2.428], [8.299, 6.438, 5.675]], "Si": [[1.983, 4.171, 0.728], [2.2, 6.52, 2.431], [9.274, 5.793, 4.483]], "Ta": [[4.596, 7.777, 0.693], [3.179, 8.379, 7.493], [8.835, 8.025, 7.384], [2.654, 2.211, 3.393], [10.5, 10.505, 5.406], [8.084, 7.769, 2.024], [3.696, 10.424, 2.173], [6.77, 10.617, 1.33], [5.591, 6.569, 8.525], [3.013, 4.712, 8.602], [10.522, 2.013, 1.06], [0.86, 5.842, 6.533], [4.019, 5.36, 4.971], [6.638, 2.774, 8.678], [5.745, 2.206, 5.731], [5.091, 2.694, 1.076], [1.082, 2.233, 6.807], [1.848, 9.942, 10.005], [0.128, 7.175, 9.486], [7.056, 10.075, 4.487]], "Ti": [[3.706, 0.96, 8.726], [8.684, 4.952, 10.934], [6.54, 7.001, 5.225], [2.953, 10.929, 5.542]], "Zr": [[9.374, 0.123, 9.703], [7.888, 3.032, 2.812], [6.41, 10.231, 7.796], [0.223, 9.396, 1.824]]}}, "run_times": ["melt and quench on the learned potential PET-MAD-S 1.6 (with VASP's single points, to correct its pressure), 6 runs (96 to 103 atoms): 8,148 to 10,042 s each on 4 vCPUs (AMD EPYC).", "r²SCAN+rVV10 relaxation in VASP, 6 runs (96 to 103 atoms): 661 to 2,785 s each on 16 vCPUs (AMD EPYC).", "r²SCAN response to a field in VASP, 4 runs (96 to 103 atoms): 1,202 to 3,145 s each on 16 vCPUs (AMD EPYC, Intel Xeon).", "r²SCAN+rVV10 force constants in VASP, 4 runs (96 to 103 atoms): 461 to 977 s each on 16 vCPUs (AMD EPYC, Intel Xeon).", "r²SCAN+rVV10 elastic constants in VASP, 6 runs (96 to 103 atoms): 954 to 2,408 s each on 16 vCPUs (AMD EPYC).", "HSE06 levels in VASP, 4 runs (96 to 103 atoms): 200 to 429 s each on 16 vCPUs (AMD EPYC, Intel Xeon).", "r²SCAN optical spectrum in VASP, 4 runs (96 to 103 atoms): 536 to 1,456 s each on 16 vCPUs (AMD EPYC, Intel Xeon)."]}